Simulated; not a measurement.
{"formula": "CrNi2Ir2", "space_group": "Immm", "property": "orbital make-up of the electronic states", "method": {"name": "r²SCAN, with Löwdin's projections of the states", "program": "our DFT code", "known_error": "In our tests on 61 crystals, our DFT code and VASP agreed within 0.05 eV on a centre and 1 point on a share nine times in ten, but another choice of orbitals often changes a share by 10 to 60% of itself, and typically moves a centre by 0.1 eV, or by 0.3 for an early metal's d and 0.7 for a metal's p."}, "notes": ["Our DFT code projects the states on free atoms' orbitals, made orthogonal by Löwdin's method, and our own script averages over energy, so counts and shares are approximate.", "A shell's centre is the mean energy of the middle 80% of its filled states, over all its element's atoms, and its marks are the means around their 10% and 90% points. Its count includes its share of the bonds, so a formally empty shell has one too.", "Energies are from the Fermi level, and states are counted down to −12 eV, or −17 for Cr 3d. A shell may have gaps between its marks, so its centre is a mean and needn't be a level. Weight in a distant band can pull a mark far out, and the centre too.", "Densities of states are of both spins, and are converged to about 5%, except beside narrow peaks and in dips. Those at the Fermi level are averaged over about 0.1 eV, so beside a steep edge they take in its tail.", "The rest of the states lies in shells that aren't named, such as most elements' outer s, or in no orbital, as between the atoms. Most metals' empty p shells aren't projected on, so their neighbours' counts and shares take in part of that weight.", "These states are calculated without spin–orbit coupling, which would split Ir 5d.", "The remaining notes are on the crystal's structure and ground state.", "r²SCAN puts the magnetic metals Cr, Fe and Co too low in energy beside many of their compounds, so one that has been made can seem unstable, most of all where that element is among its competing phases.", "r²SCAN can give a metal moments that are too large, or that the real one lacks, and can choose the wrong order."], "values": {"filled_shells": {"Cr 3d": {"electrons_per_atom": 5.0, "centre_eV": -2.33, "lower_mark_eV": -5.4, "upper_mark_eV": -0.5}, "Ni 3d": {"electrons_per_atom": 8.8, "centre_eV": -1.92, "lower_mark_eV": -4.1, "upper_mark_eV": -0.5}, "Ir 5d": {"electrons_per_atom": 7.9, "centre_eV": -3.56, "lower_mark_eV": -5.8, "upper_mark_eV": -0.8}}, "states_at_the_fermi_level_per_eV_per_atom": 1.18, "mean_states_per_eV_per_atom_in_ranges_from_the_fermi_level": {"−1.5 to 0 eV": 1.64, "−0.3 to 0 eV": 1.42, "0 to 0.3 eV": 0.99, "0 to 1.5 eV": 0.78}, "shares_at_the_fermi_level_percent": {"Ni 3d": 46, "Ir 5d": 34, "Cr 3d": 13, "the rest": 7}, "states_at_the_fermi_level_per_eV_per_atom_of_its_element": {"Cr 3d": 0.78, "Ni 3d": 1.35, "Ir 5d": 1.01}}, "structure": {"cell": {"a": 2.652, "b": 3.603, "c": 13.059}, "sites": [["Cr", "2a", 0, 0, 0], ["Ni", "4i", 0, 0, 0.2042], ["Ir", "4i", 0, 0, 0.3972]], "relaxed_in": "r²SCAN", "starting_structure": "a calculated one from the Alexandria database"}, "ground_state": {"method": "r²SCAN", "program": "our DFT code", "energy_above_hull_meV_per_atom": 91, "magnetic_order": "antiferromagnetic"}, "notes_on_the_results": {"notes": ["Within 1.5 eV of the Fermi level the density of states, per eV and atom and averaged over about 0.1 eV, is highest (1.83) at −0.95 eV. Within 1.5 eV of the Fermi level it is lowest (0.63) at +0.70 eV."]}, "run_times": {"this_property": ["Our DFT code, r²SCAN single point with density of states (10 atoms, 648 k-points, 3,840-point k-mesh for the density of states, spin-polarised): 83 s on 16 vCPUs (AMD EPYC)."]}}